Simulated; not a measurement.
{"formula": "ZrTi2Cu", "space_group": "Immm", "property": "Bader charges", "method": {"name": "r²SCAN, with Bader's analysis of the density", "program": "our DFT code", "known_error": "In our tests on over 100 crystals, our DFT code's and VASP's mean charges of an element differed by 0.01 e in the median, and by about 0.3 e at most, in perchlorates, where our DFT code's match a calculation with all the electrons."}, "notes": ["A Bader charge is not an oxidation state: in a salt it's usually smaller, and in an alloy it also counts how the atoms share the space.", "Our own script averages the atoms' charges, and gives any maximum of the density on a bond between two like atoms of a non-metal or metalloid to those atoms.", "Electrons between the atoms, as in an electride, count as an atom's unless the density has a maximum there."], "caution": "The crystal's structure or ground state is in some doubt; see the notes after the results.", "structure": {"cell": {"a": 3.125, "b": 4.62, "c": 9.633}, "sites": [["Zr", "2a", 0, 0, 0], ["Ti", "4j", 0.5, 0, 0.2745], ["Cu", "2c", 0.5, 0.5, 0]], "relaxed_in": "r²SCAN", "starting_structure": "a calculated one from the Alexandria database"}, "values": {"mean_charges_e": {"Zr": 0.81, "Ti": 0.33, "Cu": -1.47}, "mean_basin_volumes_Å3": {"Zr": 17.8, "Ti": 16.0, "Cu": 19.7}}, "ground_state": {"method": "r²SCAN", "program": "our DFT code", "energy_above_hull_meV_per_atom": 101, "magnetic_order": "antiferromagnetic", "kind_of_order_is_decided_in_this_method": false}, "notes_on_the_results": {"notes": ["The remaining notes are on the crystal's structure and ground state.", "The magnetic order is undecided, since a last start reached a state below the one that is given, and no other orders were tried there. DFT often gives a metal weak moments that the real one lacks, so this one's may not be real.", "Relaxed from the opposed order's symmetrised structure and larger moments, the crystal reaches a state with parallel spins that lies 8.7 meV per Ti below the state that is given.", "In its magnetic order, a distortion strains the crystal by up to 0.7%, which is averaged out in the structure that is given."]}, "run_times": {"this_property": ["Our DFT code, r²SCAN single point with Bader charges (8 atoms, 1,728 k-points, spin-polarised): 85 s on 16 vCPUs (Intel Xeon)."]}}